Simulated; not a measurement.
{"material": "W(110) on TiSi-ended Ti₅Si₃(10−11) (Mn₅Si₃ structure)", "family": "metal films on silicides and a germanide", "design": {"metal": "W(110)", "substrate": "Ti5Si3(10-11):TiSi"}, "interface": "W(110) on TiSi-ended Ti₅Si₃(10−11) (Mn₅Si₃ structure)", "metal_structure": "bcc", "model": "A clean film on a clean face, at 0 K. It is strained to a common cell with at least six of its atoms to a layer, and never to a smaller one or a multiple of that, even where the two lattices match, so it usually meets the face at many different sites. The work of adhesion is the work to part them, or twice the metal's surface energy if that is less. The contact angle follows from it by the Young–Dupré equation.", "method": "r²SCAN+rVV10 with PAW at 450 eV, in the DFT code. The learned potential PET-MAD searched for the face's reconstruction and the film's placing, and DFT relaxed the lowest that it found, with the ceramic's lower half held and the film's outer layers rigid. There is no dipole correction. Each material's crystal and surface energy, and an insulator's band edges, were calculated once beforehand, and aren't among this design's timed runs.", "check_against_measurements": {"summary": "No measurement of wetting was found for these crystals, so the values are unchecked. On insulating oxides and halides, the same method's changes were 0.73 J/m² off, against 0.84 for predicting none.", "properties": {}}, "warnings": ["This face's ending names its highest atoms, or an ionic crystal's highest cation, which needn't make up its whole outer plane."], "work_of_adhesion_J_per_m2": 4.0, "work_to_part_J_per_m2": 4.0, "work_to_part_before_sides_relax_J_per_m2": 4.91, "work_to_part_by_PET_MAD_J_per_m2": 3.64, "given_back_as_sides_relax_J_per_m2": {"film": 0.31, "ceramic": 0.6}, "contact_angle_degrees": 89, "metal_surface_energy_J_per_m2": 3.91, "ceramic_surface_energy_mean_of_both_faces_J_per_m2": 2.6, "first_layer_above_highest_ceramic_atom_angstrom": 1.75, "first_layer_to_nearest_ceramic_atom": {"W–Ti": {"least_angstrom": 2.51, "mean_angstrom": 2.85, "film_atoms": 18, "film_atoms_near_the_least": 11, "near_means_within_angstrom": 0.35}, "W–Si": {"least_angstrom": 2.36, "mean_angstrom": 2.78, "film_atoms": 18, "film_atoms_near_the_least": 9, "near_means_within_angstrom": 0.35}}, "in_the_top_angstrom_of_a_cell_of_the_bare_face": "3 Ti and 3 Si", "area_angstrom2": 122.1, "film_principal_strains": [-0.0001, -0.0402], "angle_as_laid_between_film_shortest_in_plane_bond_and_face_shortest_repeat_degrees": 20.2, "k_mesh": [4, 2, 1], "crystals": ["Ti₅Si₃ is indexed in P63/mcm, with a = 7.432 Å, c = 5.100 Å, as DFT relaxed it. It started from the Crystallography Open Database's entry 1541130, which PET-MAD relaxed first."], "structure_relaxed_by_PET_MAD": {"cell_angstrom": [[3.064, 6.771, 0.0], [-14.963, 6.771, 0.0], [0.0, 0.0, 30.729]], "elements": ["Ti", "Ti", "Ti", "Ti", "Si", "Si", "Ti", "Ti", "Ti", "Ti", "Si", "Si", "Ti", "Ti", "Si", "Si", "Ti", "Ti", "Ti", "Ti", "Si", "Si", "Ti", "Ti", "Ti", "Ti", "Si", "Si", "Ti", "Ti", "Si", "Si", "Ti", "Ti", "Ti", "Ti", "Si", "Si", "Ti", "Ti", "Ti", "Ti", "Si", "Si", "Ti", "Ti", "Si", "Si", "Ti", "Ti", "Ti", "Ti", "Si", "Si", "Ti", "Ti", "Ti", "Ti", "Si", "Si", "Ti", "Ti", "Si", "Si", "Ti", "Ti", "Ti", "Ti", "Si", "Si", "Ti", "Ti", "Ti", "Ti", "Si", "Si", "Ti", "Ti", "Si", "Si", "Ti", "Ti", "Ti", "Ti", "Si", "Si", "Ti", "Ti", "Ti", "Ti", "Si", "Si", "Ti", "Ti", "Si", "Si", "W", "W", "W", "W", "W", "W", "W", "W", "W", "W", "W", "W", "W", "W", "W", "W", "W", "W", "W", "W", "W", "W", "W", "W", "W", "W", "W", "W", "W", "W", "W", "W", "W", "W", "W", "W", "W", "W", "W", "W", "W", "W", "W", "W", "W", "W", "W", "W", "W", "W", "W", "W", "W", "W", "W", "W", "W", "W", "W", "W", "W", "W", "W", "W", "W", "W", "W", "W", "W", "W", "W", "W"], "positions_angstrom": [[-3.651, 2.605, 5.5], [-9.601, 9.376, 5.5], [1.181, 2.77, 5.7], [-4.768, 9.541, 5.7], [-0.786, 6.891, 5.846], [-9.8, 6.891, 5.846], [1.796, 7.247, 5.846], [-7.218, 7.247, 5.846], [-5.739, 4.661, 6.399], [-11.688, 11.432, 6.399], [-4.654, 7.025, 6.165], [-13.667, 7.025, 6.165], [-2.682, 5.23, 6.44], [-8.632, 12.001, 6.44], [-1.295, 3.04, 6.533], [-7.244, 9.811, 6.533], [-2.668, 8.343, 7.215], [-11.682, 8.343, 7.215], [0.328, 4.964, 7.283], [-8.686, 4.964, 7.283], [-4.104, 3.46, 7.873], [-10.054, 10.23, 7.873], [-2.686, 1.252, 7.895], [-8.636, 8.023, 7.895], [0.307, 1.906, 8.243], [-5.643, 8.677, 8.243], [2.285, 6.273, 8.226], [-6.728, 6.273, 8.226], [-4.134, 5.951, 8.548], [-13.148, 5.951, 8.548], [-1.558, 6.375, 8.6], [-10.572, 6.375, 8.6], [-6.443, 3.924, 9.23], [-12.392, 10.694, 9.23], [-1.888, 3.914, 9.218], [-7.838, 10.685, 9.218], [-3.666, 8.21, 9.786], [-12.68, 8.21, 9.786], [-1.084, 8.627, 9.914], [-10.098, 8.627, 9.914], [0.384, 5.937, 10.229], [-8.629, 5.937, 10.229], [-1.565, 1.589, 10.231], [-7.514, 8.36, 10.231], [-5.594, 6.61, 10.554], [-14.608, 6.61, 10.554], [-4.212, 4.385, 10.652], [-10.162, 11.156, 10.652], [0.355, 2.914, 11.311], [-5.57, 9.691, 11.22], [-2.565, 6.241, 11.18], [-11.585, 6.262, 11.248], [1.985, 4.798, 11.914], [-7.008, 4.781, 11.895], [-2.523, 9.329, 11.89], [-11.599, 9.335, 11.914], [-2.537, 3.229, 12.251], [-8.491, 10.011, 12.218], [-0.628, 7.513, 12.179], [-9.663, 7.604, 12.287], [-1.093, 0.559, 12.586], [-7.056, 7.346, 12.526], [-4.429, 7.74, 12.573], [-13.48, 7.718, 12.693], [-0.388, 5.247, 13.427], [-9.361, 5.276, 13.293], [-4.69, 5.287, 13.135], [-10.72, 12.016, 13.25], [-0.658, 2.749, 13.997], [-6.55, 9.586, 13.842], [-3.913, 9.838, 14.066], [-13.015, 9.938, 14.057], [-2.577, 7.142, 14.223], [-11.544, 7.28, 14.307], [-4.392, 3.028, 14.143], [-10.362, 9.653, 14.16], [0.296, 7.881, 14.458], [-8.42, 7.78, 14.625], [1.904, 5.75, 14.65], [-7.0, 5.593, 14.358], [-2.404, 4.043, 15.67], [-8.463, 11.037, 15.126], [-5.51, 7.47, 15.001], [-14.668, 7.679, 15.78], [-1.067, 6.258, 16.162], [-10.075, 6.166, 16.135], [0.524, 3.998, 16.166], [-8.472, 4.279, 15.985], [-5.137, 4.873, 15.984], [-11.357, 11.367, 16.15], [-4.179, 8.85, 16.524], [-12.36, 8.995, 16.447], [-4.703, 2.08, 16.387], [-9.721, 8.756, 16.48], [-2.178, 1.642, 16.712], [-7.078, 9.09, 16.501], [-12.802, 16.055, 18.511], [-13.016, 13.374, 18.346], [-10.119, 17.564, 18.502], [-15.35, 17.124, 18.349], [-15.542, 14.438, 18.576], [-12.672, 18.617, 18.426], [-17.908, 18.237, 18.445], [-18.016, 15.598, 18.654], [-15.149, 19.746, 18.007], [-20.404, 19.428, 18.365], [-20.548, 16.761, 18.467], [-17.632, 20.863, 18.223], [-22.893, 20.605, 18.404], [-23.037, 17.927, 18.062], [-20.14, 22.048, 18.628], [-10.41, 14.927, 18.494], [-25.472, 19.085, 18.455], [-22.684, 23.219, 18.566], [-11.524, 16.788, 20.755], [-11.725, 14.135, 20.73], [-11.896, 11.519, 20.736], [-14.033, 17.912, 20.694], [-14.193, 15.269, 20.743], [-14.382, 12.636, 20.73], [-16.502, 19.04, 20.63], [-16.672, 16.406, 20.762], [-16.911, 13.732, 20.742], [-18.996, 20.151, 20.712], [-19.197, 17.548, 20.732], [-19.399, 14.873, 20.725], [-21.517, 21.277, 20.749], [-21.695, 18.66, 20.65], [-21.874, 16.022, 20.739], [-24.004, 22.418, 20.767], [-24.176, 19.777, 20.689], [-24.343, 17.168, 20.746], [-12.864, 16.024, 22.993], [-13.054, 13.391, 22.993], [-10.18, 17.528, 22.993], [-15.358, 17.152, 22.993], [-15.548, 14.519, 22.993], [-12.674, 18.657, 22.993], [-17.852, 18.281, 22.993], [-18.042, 15.648, 22.993], [-15.168, 19.785, 22.993], [-20.346, 19.409, 22.993], [-20.536, 16.776, 22.993], [-17.662, 20.914, 22.993], [-22.84, 20.538, 22.993], [-23.03, 17.904, 22.993], [-20.156, 22.042, 22.993], [-10.37, 14.895, 22.993], [-25.524, 19.033, 22.993], [-22.65, 23.171, 22.993], [-11.522, 16.776, 25.229], [-11.712, 14.143, 25.229], [-11.902, 11.51, 25.229], [-14.016, 17.904, 25.229], [-14.206, 15.271, 25.229], [-14.396, 12.638, 25.229], [-16.51, 19.033, 25.229], [-16.7, 16.4, 25.229], [-16.89, 13.767, 25.229], [-19.004, 20.161, 25.229], [-19.194, 17.528, 25.229], [-19.384, 14.895, 25.229], [-21.498, 21.29, 25.229], [-21.688, 18.657, 25.229], [-21.878, 16.024, 25.229], [-23.992, 22.418, 25.229], [-24.182, 19.785, 25.229], [-24.372, 17.152, 25.229]]}, "structure_relaxed_by_DFT": {"cell_angstrom": [[3.064, 6.771, 0.0], [-14.963, 6.771, 0.0], [0.0, 0.0, 30.729]], "elements": ["Ti", "Ti", "Ti", "Ti", "Si", "Si", "Ti", "Ti", "Ti", "Ti", "Si", "Si", "Ti", "Ti", "Si", "Si", "Ti", "Ti", "Ti", "Ti", "Si", "Si", "Ti", "Ti", "Ti", "Ti", "Si", "Si", "Ti", "Ti", "Si", "Si", "Ti", "Ti", "Ti", "Ti", "Si", "Si", "Ti", "Ti", "Ti", "Ti", "Si", "Si", "Ti", "Ti", "Si", "Si", "Ti", "Ti", "Ti", "Ti", "Si", "Si", "Ti", "Ti", "Ti", "Ti", "Si", "Si", "Ti", "Ti", "Si", "Si", "Ti", "Ti", "Ti", "Ti", "Si", "Si", "Ti", "Ti", "Ti", "Ti", "Si", "Si", "Ti", "Ti", "Si", "Si", "Ti", "Ti", "Ti", "Ti", "Si", "Si", "Ti", "Ti", "Ti", "Ti", "Si", "Si", "Ti", "Ti", "Si", "Si", "W", "W", "W", "W", "W", "W", "W", "W", "W", "W", "W", "W", "W", "W", "W", "W", "W", "W", "W", "W", "W", "W", "W", "W", "W", "W", "W", "W", "W", "W", "W", "W", "W", "W", "W", "W", "W", "W", "W", "W", "W", "W", "W", "W", "W", "W", "W", "W", "W", "W", "W", "W", "W", "W", "W", "W", "W", "W", "W", "W", "W", "W", "W", "W", "W", "W", "W", "W", "W", "W", "W", "W"], "positions_angstrom": [[-3.651, 2.605, 5.5], [-9.601, 9.376, 5.5], [1.181, 2.77, 5.7], [-4.768, 9.541, 5.7], [-0.786, 6.891, 5.846], [-9.8, 6.891, 5.846], [1.796, 7.247, 5.846], [-7.218, 7.247, 5.846], [-5.739, 4.661, 6.399], [-11.688, 11.432, 6.399], [-4.654, 7.025, 6.165], [-13.667, 7.025, 6.165], [-2.682, 5.23, 6.44], [-8.632, 12.001, 6.44], [-1.295, 3.04, 6.533], [-7.244, 9.811, 6.533], [-2.668, 8.343, 7.215], [-11.682, 8.343, 7.215], [0.328, 4.964, 7.283], [-8.686, 4.964, 7.283], [-4.104, 3.46, 7.873], [-10.054, 10.23, 7.873], [-2.686, 1.252, 7.895], [-8.636, 8.023, 7.895], [0.307, 1.906, 8.243], [-5.643, 8.677, 8.243], [2.285, 6.273, 8.226], [-6.728, 6.273, 8.226], [-4.134, 5.951, 8.548], [-13.148, 5.951, 8.548], [-1.558, 6.375, 8.6], [-10.572, 6.375, 8.6], [-6.443, 3.924, 9.23], [-12.392, 10.694, 9.23], [-1.888, 3.914, 9.218], [-7.838, 10.685, 9.218], [-3.666, 8.21, 9.786], [-12.68, 8.21, 9.786], [-1.084, 8.627, 9.914], [-10.098, 8.627, 9.914], [0.384, 5.937, 10.229], [-8.629, 5.937, 10.229], [-1.565, 1.589, 10.231], [-7.514, 8.36, 10.231], [-5.594, 6.61, 10.554], [-14.608, 6.61, 10.554], [-4.212, 4.385, 10.652], [-10.162, 11.156, 10.652], [0.383, 2.895, 11.283], [-5.55, 9.691, 11.214], [-2.565, 6.244, 11.163], [-11.574, 6.254, 11.222], [1.985, 4.79, 11.915], [-7.014, 4.799, 11.904], [-2.515, 9.327, 11.884], [-11.596, 9.324, 11.901], [-2.545, 3.215, 12.228], [-8.471, 9.989, 12.198], [-0.621, 7.515, 12.171], [-9.666, 7.6, 12.31], [-1.08, 0.547, 12.573], [-7.042, 7.355, 12.534], [-4.42, 7.735, 12.571], [-13.477, 7.706, 12.709], [-0.364, 5.255, 13.388], [-9.363, 5.274, 13.336], [-4.694, 5.274, 13.099], [-10.702, 11.992, 13.21], [-0.656, 2.759, 13.956], [-6.562, 9.576, 13.887], [-3.908, 9.858, 14.043], [-12.996, 9.927, 14.04], [-2.547, 7.119, 14.17], [-11.532, 7.285, 14.317], [-4.384, 3.014, 14.131], [-10.323, 9.635, 14.115], [0.337, 7.854, 14.444], [-8.411, 7.742, 14.637], [1.919, 5.714, 14.614], [-6.965, 5.613, 14.38], [-2.423, 4.053, 15.609], [-8.48, 11.053, 15.103], [-5.405, 7.469, 15.022], [-14.678, 7.667, 15.698], [-1.123, 6.239, 16.15], [-10.102, 6.163, 16.136], [0.471, 3.968, 16.13], [-8.494, 4.303, 15.942], [-5.139, 4.843, 15.991], [-11.318, 11.322, 16.109], [-4.13, 8.992, 16.488], [-12.397, 8.989, 16.431], [-4.699, 2.045, 16.354], [-9.76, 8.737, 16.452], [-2.135, 1.681, 16.656], [-7.09, 9.109, 16.454], [-12.806, 16.047, 18.498], [-13.016, 13.359, 18.332], [-10.133, 17.554, 18.458], [-15.352, 17.117, 18.348], [-15.529, 14.439, 18.526], [-12.662, 18.604, 18.412], [-17.918, 18.22, 18.438], [-18.017, 15.602, 18.618], [-15.155, 19.748, 18.141], [-20.38, 19.428, 18.377], [-20.553, 16.748, 18.447], [-17.643, 20.853, 18.212], [-22.898, 20.61, 18.403], [-23.032, 17.921, 18.095], [-20.14, 22.049, 18.583], [-10.411, 14.917, 18.473], [-25.473, 19.078, 18.421], [-22.695, 23.217, 18.541], [-11.522, 16.783, 20.714], [-11.722, 14.132, 20.691], [-11.901, 11.517, 20.68], [-14.03, 17.902, 20.664], [-14.191, 15.257, 20.704], [-14.38, 12.627, 20.68], [-16.507, 19.025, 20.59], [-16.676, 16.386, 20.721], [-16.907, 13.732, 20.687], [-19.008, 20.144, 20.669], [-19.199, 17.533, 20.689], [-19.406, 14.862, 20.672], [-21.523, 21.276, 20.705], [-21.696, 18.653, 20.61], [-21.882, 16.02, 20.686], [-24.005, 22.413, 20.728], [-24.183, 19.771, 20.648], [-24.347, 17.156, 20.708], [-12.866, 16.016, 22.954], [-13.056, 13.382, 22.954], [-10.182, 17.52, 22.954], [-15.36, 17.144, 22.954], [-15.55, 14.511, 22.954], [-12.676, 18.649, 22.954], [-17.854, 18.272, 22.954], [-18.043, 15.639, 22.954], [-15.17, 19.777, 22.954], [-20.347, 19.401, 22.954], [-20.537, 16.768, 22.954], [-17.664, 20.906, 22.954], [-22.841, 20.53, 22.954], [-23.031, 17.896, 22.954], [-20.157, 22.034, 22.954], [-10.372, 14.887, 22.954], [-25.525, 19.025, 22.954], [-22.651, 23.163, 22.954], [-11.524, 16.768, 25.19], [-11.714, 14.135, 25.19], [-11.904, 11.502, 25.19], [-14.018, 17.896, 25.19], [-14.208, 15.263, 25.19], [-14.398, 12.63, 25.19], [-16.512, 19.025, 25.19], [-16.702, 16.392, 25.19], [-16.891, 13.759, 25.19], [-19.005, 20.153, 25.19], [-19.195, 17.52, 25.19], [-19.385, 14.887, 25.19], [-21.499, 21.282, 25.19], [-21.689, 18.649, 25.19], [-21.879, 16.016, 25.19], [-23.993, 22.41, 25.19], [-24.183, 19.777, 25.19], [-24.373, 17.144, 25.19]]}, "run_times": ["search of a film's placings with PET-MAD (168 atoms): 117 s on 16 vCPUs (Intel Xeon).", "r²SCAN+rVV10 relaxation of a slab, 5 runs (72 to 168 atoms): 34 to 954 s each on 16 vCPUs (AMD EPYC, Intel Xeon)."]}